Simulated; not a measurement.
{"formula": "Mn2ZnAs2", "space_group": "C2", "property": "a magnetic insulator's quasiparticle gap, and each spin's band edges", "method": {"name": "spin-polarised G₀W₀, starting from the crystal as relaxed in r²SCAN", "program": "VASP 6.6.1; our DFT code", "settings": {"start": "r²SCAN"}, "as_run": ["G₀W₀ from r²SCAN, by VASP, on its structure and magnetic order from r²SCAN, with the screening's full dependence on frequency and without spin–orbit coupling or phonons.", "The shifts are those of like states in self-consistent r²SCAN+U, at the edges' k-points and others near them in energy. That run has a U of 4 eV, starts from the collinear filling of the d orbitals, and tries no other."], "by_quantity": ["band gap, least direct gap: G₀W₀ from r²SCAN", "band gap: G₀W₀ from r²SCAN with spin–orbit coupling"], "spin_orbit_shift_from": {"band gap": "r²SCAN+U"}, "in_general": "One step of many-body perturbation theory corrects each spin's band edges, in the ground state's magnetic order. Multiplets and phonons are left out, as is spin–orbit coupling unless named. Against 15 magnets' measured, mostly optical gaps, G₀W₀ from r²SCAN missed by 0.35 eV on average. From HSE06 it was near for Mn²⁺, and otherwise 0.8–1.8 eV too wide. In one more, nearly gapless in r²SCAN, both were far too narrow. VASP calculates every self-energy. Our own scripts extrapolate its results in mesh and basis, carry the basis's effect from state to state by a fit, interpolate between k-points, and add spin–orbit shifts from r²SCAN+U, or else PBEsol+U.", "caveats": ["In tests on several magnets, a second GW code with other pseudopotentials gave gaps up to 0.6 eV wider or narrower, which the stated numerical error doesn't cover.", "This follows a structure of 1991, with all the Zn in octahedra. The real crystal may have Zn and Mn mixed."]}, "caution": "Some of these results are doubtful; see the notes after them.", "values": {"band_gap_by_G₀W₀_from_r²SCAN_in_eV": 0.87, "least_direct_gap_within_one_spin_by_G₀W₀_from_r²SCAN_in_eV": 1.04, "splitting_of_the_conduction_edge_between_the_spins_by_G₀W₀_from_r²SCAN_in_eV": 0, "splitting_of_the_valence_edge_between_the_spins_by_G₀W₀_from_r²SCAN_in_eV": 0, "edges_in_opposite_spins_by_G₀W₀_from_r²SCAN": false, "band_gap_of_the_r²SCAN_run_from_which_G₀W₀_starts_in_eV": 0.62, "margin_from_the_conduction_edge_up_to_the_lowest_empty_d_level_by_G₀W₀_from_r²SCAN_in_eV": 0, "band_gap_by_G₀W₀_from_r²SCAN_with_spin–orbit_coupling_in_eV": 0.85, "splitting_of_the_conduction_edge_between_the_spins_by_G₀W₀_from_r²SCAN_with_spin–orbit_coupling_in_eV": 0, "margin_from_the_conduction_edge_up_to_the_lowest_empty_d_level_by_G₀W₀_from_r²SCAN_with_spin–orbit_coupling_in_eV": 0}, "structure": {"cell": {"a": 6.626, "b": 4.449, "c": 6.719, "beta": 100.05}, "sites": [["Mn", "4c", 0.1672, 0, 0.3729], ["Zn", "2a", 0, 0.2421, 0], ["As", "4c", 0.2207, 0.013, 0.7603]], "relaxed_in": "r²SCAN", "starting_structure": "a calculated one from the Materials Project"}, "notes_on_the_results": {"notes": ["G₀W₀ from r²SCAN, by VASP, on its structure and magnetic order from r²SCAN, with the screening's full dependence on frequency and without spin–orbit coupling or phonons.", "Band gap by G₀W₀: 0.87 eV, indirect. The least direct gap is 1.04 eV. That is in the zone of the magnetic cell, which is twice as large as the crystal's primitive cell and folds its bands.", "By their charge within the atoms' spheres, at the nearest k-points that were calculated, the states at the top are 41% Mn d and 20% As p, and those at the bottom 42% Mn d. In these runs r²SCAN's own gap is 0.62 eV. The electrons' permittivity ε∞, in the RPA on r²SCAN's orbitals, is 17.5 on the finest mesh, and 19.2 on the one before. The quasiparticles' weights Z are 0.71 at the top and 0.70 at the bottom.", "Convergence: meshes of 8 and 12 k-points, with the screening and the empty bands cut off at 100 eV, put the two edge states 0.88 eV apart. Extrapolating the mesh changes that by +0.02 eV, and extrapolating the basis by −0.04 eV. These steps are numerical, and only their sum is G₀W₀'s gap. The basis's effect was found on a coarse mesh, with cutoffs of up to 400 eV, and carried to these states by a fit on their orbitals. The gap's numerical error is about ±0.09 eV, mostly from the k-mesh.", "With spin–orbit coupling and the spins along c, the gap is 0.85 eV. The shifts are those of like states in self-consistent r²SCAN+U, at the edges' k-points and others near them in energy. That run has a U of 4 eV, starts from the collinear filling of the d orbitals, and tries no other."], "on_the_method": {"caveats": ["Its least direct gap is in the zone of its magnetic cell, which is larger than the crystal's primitive cell and folds its bands, so an indirect gap can appear direct.", "The gap's numerical error is about ±0.09 eV, mostly from the k-mesh."], "uncertainty_of_the_calculation": {"band gap": "0.09 eV"}}}, "run_times": {"this_calculation": ["Our DFT code, r²SCAN single point with band energies (10 atoms, 225 k-points, bands at 4 k-points, spin-polarised): 10 s on 16 vCPUs (AMD EPYC)."]}}